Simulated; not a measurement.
{"formula": "Tl2O", "space_group": "R-3m", "property": "refractive index and optical absorption", "method": {"name": "r²SCAN+rVV10 by independent particles, moved to HSE06's gap, without excitons, local fields, phonons or spin–orbit coupling", "program": "dft", "known_error": "In our tests on 54 crystals with direct gaps over 1.2 eV, it missed the refractive index measured below the gap by 3% on average, while Abbe numbers were about a quarter too high, and absorption near the edge was often only half the measured."}, "notes": ["Local fields would lower the index and the absorption most for light polarised perpendicular to its layers. In our tests on four layered semiconductors, that index less the one within the layers was 0.2 to 0.6 too high, so a large birefringence may be half the real one, and a small one many times too small or of the wrong sign.", "The onsets share the error of HSE06's gap. In our tests on 150 semiconductors to which it gave 1 to 4 eV, HSE06 missed the measured gap by 0.3 eV on average, and was up to about 1 eV too narrow in ionic ones.", "The remaining notes are on the crystal's structure and ground state.", "With spin–orbit coupling a gap in r²SCAN+rVV10 is usually too narrow, so it needn't be nearer the real one than the gap without."], "caution": "Some of these results are doubtful; see the notes after them.", "structure": {"cell": {"a": 3.504, "c": 38.273}, "sites": [["Tl", "6c", 0, 0, 0.1225], ["Tl", "6c", 0, 0, 0.2897], ["O", "6c", 0, 0, 0.4165]], "relaxed_in": "r²SCAN+rVV10", "starting_structure": "a calculated one from the Materials Project"}, "values": {"refractive_index_at_long_wavelengths": 3.42, "electronic_permittivity": 11.7, "refractive_index_at_589_nm": 2.95, "refractive_index_at_589_nm_by_polarisation": {"across c": 2.96, "along c": 2.95}, "birefringence_at_long_wavelengths": 0.175, "birefringence_at_589_nm": 0.008, "abbe_number": null, "onset_of_direct_absorption_at_1_per_μm_eV": 1.25, "onset_above_band_gap_eV": 0.24, "onset_of_direct_absorption_at_10_per_μm_eV": 1.29, "direct_absorption_at_589_nm_per_μm": 29, "efficiency_of_an_ideal_solar_cell_0.5_μm_thick_by_direct_absorption_percent": 24.5}, "ground_state": {"method": "r²SCAN+rVV10", "program": "dft", "energy_above_hull_meV_per_atom": 0, "magnetic_order": "none"}, "notes_on_the_results": {"notes": ["Every transition is moved up by 0.33 eV, which makes the least direct gap 1.25 eV, as in HSE06. The band gap in HSE06 is 1.00 eV, and without phonons nothing is absorbed between the two.", "The transition across r²SCAN+rVV10's least direct gap, at Γ, is allowed: its Kane energy 2|p|²/m is 3.57 eV, as a mean over polarisations (0.00 across c and 11 along c).", "Up to 8 eV, the mean ε₂, smoothed, has peaks of 12 at 1.5 eV, 9.6 at 3.3 eV and 8.9 at 5.0 eV.", "Light of 589 nm lies above the direct gap, so the index there is the real part of a complex one, which we haven't tested and which can change fast with the wavelength. The mean index doesn't rise from 656 nm to 486, where it is 3.17 and 2.81, so it has no Abbe number.", "Sunlight (AM1.5G) offers 48.1 mA/cm² above the band gap of 1.00 eV, of which a film 500 nm thick on a mirror, with no reflection at its front, absorbs 37.8 by direct transitions. With only the radiative loss of a perfect absorber with that gap, a film's efficiency would be 24.5%.", "Spin–orbit coupling, which is left out, narrows the least direct gap by 0.11 eV, and may move the onsets by as much.", "The remaining notes are on the crystal's structure and ground state.", "The crystal's relaxation began in space group C2/m with 6 atoms in the primitive cell, and ended within 0.03 Å of the higher symmetry of space group R-3m.", "At its size, the gap in r²SCAN+rVV10 is typically 20 to 40% too narrow, by our tests, and can be under half the real one."]}, "run_times": {"this_property": ["HSE06 single point with band energies (6 atoms, 128 k-points, bands at 6 k-points): 22 s on 16 vCPUs (AMD EPYC).", "r²SCAN+rVV10 single point with independent-particle optics, 2 runs (6 atoms, 240 k-points): 18 s (1 k-point for the optics, 10 empty bands) and 10 min (26 empty bands) on 4 vCPUs (AMD EPYC).", "Together these used 47 vCPU-minutes."]}}